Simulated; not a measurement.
{"step": "CHCHCCHCHC* → CHCCHCHC* + CH*", "face": "Ni(111)", "about": "Part of a network of reactions for the thermal atomic layer deposition of Ni on itself. The slab was cut from the crystal at rev-vdW-DF2's lattice (a = 3.497 Å), and is 6.1 Å thick, with its lowest 50% of atoms held. It's a magnet in rev-vdW-DF2, with up to 0.7 μB on an atom, and the learned potentials that proposed its structures take no spin. In rev-vdW-DF2's tests of this slab with Cl, CO and an adatom, a finer k-mesh than the energies' moved an energy of adsorption by up to 0.01 eV (0.8%), a wider cell (where the site was the same) by 0.007 eV (0.4%), and more held layers by 0.01 eV (0.6%), where the percentages are of those energies' mean size. r²SCAN+rVV10 makes the clean slab a stronger magnet than rev-vdW-DF2 does (0.81 μB an atom against 0.65), and can stand apart on it: counted from CH₄ and H₂, it puts a C atom 0.48 eV higher, against at most 0.13 on the pure metals without spin.", "method": "Plane-wave PAW DFT in our DFT code. rev-vdW-DF2 made the structures and vibrations, from starts that learned potentials proposed, and r²SCAN+rVV10, optB88-vdW and RPBE are single points on those structures. optB88-vdW is close kin to rev-vdW-DF2, so their agreement shows little, and RPBE has no dispersion, so it binds large fragments too weakly. A star marks what is adsorbed. Each fragment is alone in its cell on a clean face, where a film that grows is crowded and rough. Energies are electronic, with no zero-point energy unless they say so. The slab is Ni64, with its lowest 32 atoms held, in a cell of 0.85 nm² by 22.5 Å, with a dipole correction. Its k-mesh is 2×2 shifted for structures and 3×3 shifted for energies, which are extrapolated from a Gaussian smearing of 0.2 eV. Each energy had a search for lower electronic states. rev-vdW-DF2's also tested for a magnet, and the other methods have spin only where it found one. Wavenumbers are with the slab held still, so by the reduced mass the stretch of a bond to one of its atoms is too low, by up to about half where that atom is much the lighter. Reactants and products are each at their lowest found, and apart, from runs that aren't among those timed here. Atoms count as bonded within 1.22 times the sum of their covalent radii plus 0.1 Å, and hollows of different stacking aren't told apart.", "search": "The learned potential PET-MAD began 18 scans and 40 guesses with the bonds half made, and refined the lowest, which it also tried at 24 other places. Another learned potential climbed from 32 copies of the lowest tops. DFT tried 3 of the lowest paths, and a lower one may exist. Moves between sites and conformers are taken to be faster than the step. One calculator jumped between all these structures, which is the likely cause of any warning on its trajectory's energy.", "known_errors": ["Against 15 barriers of small molecules on Ru, Rh, Ir and NiAl, derived from measurements (three are those of functionals that match molecular beams, one of them RPBE), the mean absolute error was 0.41 eV (46% of the mean size) in rev-vdW-DF2, 0.50 (55%) in r²SCAN+rVV10, 0.35 (39%) in optB88-vdW and 0.16 (18%) in RPBE. On average rev-vdW-DF2 put the 7 from the gas 0.56 eV (77%) too low, the 5 splittings on the surface 0.29 eV (31%) too low and the 3 recombinations 0.28 eV (22%) too high. In rev-vdW-DF2, 29 differences between them of over 0.2 eV (0.87 on average) were 58% off, and 86% had the right sign. So rev-vdW-DF2 missed our pass mark (0.2 eV and 25%, with differences under 50% off and 85% right in sign). RPBE met it. Trends between faces are barely tested. No measured case had a halogen, a precursor or a large ligand, or was on Mo or a silicide.", "A random 162 steps were searched again on PET-MAD alone, about three times as hard and from another seed. In rev-vdW-DF2 its top was over 0.1 eV lower (about 14% of a typical barrier) in 24, and that much higher in 11. Only 10 of the lower ones were converged saddles that lead to the products, and those were at most 0.5 eV lower.", "As a test of the program alone, VASP made r²SCAN+rVV10 single points on the same structures for 1099 steps of smaller fragments without spin. Its barriers differed from our DFT code's by a mean 0.004 eV (0.6% of their mean size), and by at most 0.03."], "outcome": "The top is a saddle that was converged on DFT's forces, with a negative curvature along its mode. DFT relaxations from its two sides gave the structures before and after it. Those could stop at 0.05 eV/Å, so either may be a shelf and no true minimum.", "top_above_the_reactants_eV": {"rev-vdW-DF2": 0.81, "r²SCAN+rVV10": 0.95, "optB88-vdW": 0.84, "RPBE": 0.72, "range": "0.23 eV, 28% of their mean size (0.14 eV without RPBE)"}, "reaction_energy_eV": {"rev-vdW-DF2": -0.2, "r²SCAN+rVV10": 0.0, "optB88-vdW": -0.19, "RPBE": -0.33, "range": "0.33 eV, 183% of their mean size (0.20 eV without RPBE)", "signs": "too near zero to tell"}, "rates": {"about": "By transition-state theory, at kT/h over the highest in free energy of the top and the two sides, with no tunnelling, diffusion or count of equivalent paths. Where two fragments meet, a constant is per site, and is to be multiplied by both coverages. The adsorbate's atoms vibrate harmonically on a rigid slab, with imaginary modes and those under 50 cm⁻¹ raised to that, which understates the entropy of what is loosely bound.", "°C": [200, 300, 400], "forward": {"rev-vdW-DF2_zero_point_change_to_the_top_eV": -0.08, "rev-vdW-DF2_prefactor_over_the_top_at_300_°C_per_s": "1.2e+13", "log10_rate_constant_per_s": {"rev-vdW-DF2": [5.2, 6.7, 7.7], "r²SCAN+rVV10": [3.8, 5.4, 6.6], "optB88-vdW": [4.9, 6.4, 7.5], "RPBE": [6.2, 7.5, 8.4], "range": [2.4, 2.1, 1.8], "range_without_RPBE": [1.4, 1.3, 1.1]}}, "backward": {"rev-vdW-DF2_zero_point_change_to_the_top_eV": 0.0, "rev-vdW-DF2_prefactor_over_the_top_at_300_°C_per_s": "7.9e+12", "log10_rate_constant_per_s": {"rev-vdW-DF2": [2.2, 4.1, 5.4], "r²SCAN+rVV10": [2.8, 4.6, 5.8], "optB88-vdW": [1.9, 3.9, 5.2], "RPBE": [1.7, 3.7, 5.1], "range": [1.1, 0.9, 0.7], "range_without_RPBE": [0.9, 0.7, 0.6]}}}, "in_rev-vdW-DF2": {"apart": {"CHCHCCHCHC*": "C to 3 Ni (×2); C to 1 Ni (×3); C to 2 Ni", "CH*": "C to 3 Ni", "CHCCHCHC*": "C to 3 Ni (×3)"}, "along_the_path": {"before": {"eV_against_the_top_on_the_structures_mesh": -0.49, "parting_C7–C9_Å": 1.47, "bonded": "C to 3 Ni (×3); C to 2 Ni"}, "top": {"eV_against_the_top_on_the_structures_mesh": 0.0, "parting_C7–C9_Å": 1.98, "bonded": "C to 3 Ni (×4)"}, "after": {"eV_against_the_top_on_the_structures_mesh": -0.05, "parting_C7–C9_Å": 2.32, "bonded": "C to 3 Ni (×4)"}}, "at_the_top": {"bonds_to_the_slab_Å": {"C1–Ni(s)": [1.85, 1.85, 1.88], "C6–Ni(s)": [2.03, 2.06, 2.08], "C7–Ni(s)": [1.94, 2.04, 2.25], "C9–Ni(s)": [1.82, 1.89, 1.91]}, "own_bonds_Å": {"C1–C2": 1.43, "C2–C4": 1.38, "C4–C6": 1.45, "C6–C7": 1.43}, "bader_charge_e": -1.22, "bader_charges_e": {"C1": -0.43, "C2": -0.01, "C4": 0.01, "C6": -0.3, "C7": -0.26, "C9": -0.45}, "work_function_eV": {"clean": 5.33, "with_it": 4.39}, "d_band_centre_of_the_bonded_atoms_when_clean_eV": -1.46, "moment_of_the_cell_μB": {"clean": 41.45, "with_it": 37.67}, "largest_move_of_a_slab_atom_Å": 0.27, "wavenumbers_cm-1": "86i 124 152 272 312 342 365 384 409 456 503 556 574 704 715 720 822 875 886 960 1056 1113 1126 1201 1357 1417 2975 3001 3027 3059", "structure_Å": "C1 0.00 0.00 1.21; C2 0.05 0.50 2.55; H3 0.07 -0.18 3.41; C4 0.11 1.86 2.70; H5 0.17 2.32 3.69; C6 0.09 2.72 1.53; C7 0.35 4.12 1.57; H8 0.67 4.59 2.52; C9 -1.39 5.04 1.31; H10 -1.60 5.17 2.38; Ni(s) -0.01 1.42 -0.03; Ni(s) 1.22 -0.80 0.07; Ni(s) -1.25 -0.80 0.10; Ni(s) -1.35 3.46 0.25; Ni(s) 1.36 3.46 0.05; Ni(s) 0.03 5.58 0.19; Ni(s) -2.53 5.64 0.02"}}, "run_times": ["a search for a fragment's poses with the learned potential PET-MAD (74 atoms): 799 s on 16 vCPUs (AMD EPYC).", "a search for a step's saddles with the learned potential PET-MAD (74 atoms): 902 s on 16 vCPUs (AMD EPYC).", "rev-vdW-DF2 search for a saddle and its ends in our DFT code, with the learned potential PET-MAD choosing the steps (74 atoms): 1,702 s on 16 vCPUs (Intel Xeon).", "rev-vdW-DF2 relaxation of a slab in our DFT code (64 atoms): 78 s on 16 vCPUs (AMD EPYC).", "rev-vdW-DF2 single point on a slab in our DFT code, with a search for lower electronic states, 3 runs (64 to 74 atoms): 145 to 183 s each on 16 vCPUs (AMD EPYC, Intel Xeon).", "r²SCAN+rVV10 single point on a slab in our DFT code, with a search for lower electronic states, 2 runs (64 to 74 atoms): 550 to 770 s each on 16 vCPUs (AMD EPYC, Intel Xeon).", "optB88-vdW single point on a slab in our DFT code, with a search for lower electronic states, 2 runs (64 to 74 atoms): 158 to 174 s each on 16 vCPUs (AMD EPYC).", "RPBE single point on a slab in our DFT code, with a search for lower electronic states, 2 runs (64 to 74 atoms): 151 to 316 s each on 16 vCPUs (AMD EPYC, Intel Xeon).", "searches for saddles and their ends with a learned potential, and not DFT (74 atoms): 16 s on one shared H100.", "rev-vdW-DF2 force constants of an adsorbate by finite differences in our DFT code, 2 runs (74 atoms): 912 to 2,415 s each on 16 vCPUs (AMD EPYC, Intel Xeon)."]}